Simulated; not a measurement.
{"formula": "Ni2Fe3P6TeO24", "space_group": "R3", "property": "refractive index and optical absorption", "method": {"name": "r²SCAN+U by independent particles, moved to HSE06's gap, without excitons, local fields, phonons or spin–orbit coupling", "program": "dft", "known_error": "We have no test on magnets, and in our tests on 54 other crystals with direct gaps over 1.2 eV, it missed the refractive index measured below the gap by 3% on average."}, "notes": ["In a magnet one shift for all transitions is crude, and those within an ion's own shell, which colour many such crystals, are missing. If p, d or f levels of Te form a band edge, spin–orbit coupling mixes them, which can brighten a weak or forbidden transition, though not one that parity forbids.", "HSE06 can hold up moments and open a false gap in a compound that is really a metal, as many with one d electron or a mixed valence are.", "The onsets share the error of HSE06's gap. In our tests on 44 magnetic insulators of 3d metals, HSE06 missed the measured gap, mostly an edge of absorption, by 0.7 eV on average, and was usually too wide.", "The remaining notes are on the crystal's structure and ground state.", "In our tests on oxides, the gap in r²SCAN with a U missed measured ones by 0.5 eV on average, and was about as often too wide as too narrow.", "r²SCAN+U can choose the wrong magnetic order, or give one to a crystal that really has none."], "caution": "The crystal's structure or ground state is in some doubt; see the notes after the results.", "values": {"refractive_index_at_long_wavelengths": 1.85, "electronic_permittivity": 3.41, "refractive_index_at_589_nm": 1.93, "refractive_index_at_589_nm_by_polarisation": {"across c": 1.94, "along c": 1.89}, "birefringence_at_long_wavelengths": 0.021, "birefringence_at_589_nm": 0.048, "abbe_number": null, "onset_of_direct_absorption_at_1_per_μm_eV": 2.68, "onset_above_band_gap_eV": 1.34, "onset_of_direct_absorption_at_10_per_μm_eV": 3.18, "direct_absorption_at_589_nm_per_μm": 0, "efficiency_of_an_ideal_solar_cell_0.5_μm_thick_by_direct_absorption_percent": 4.0}, "structure": {"cell": {"a": 8.622, "c": 20.339}, "sites": [["Ni", "3a", 0, 0, -0.0013], ["Ni", "3a", 0, 0, 0.495], ["Fe", "3a", 0, 0, 0.1392], ["Fe", "3a", 0, 0, 0.3494], ["Fe", "3a", 0, 0, 0.6409], ["P", "9b", 0.0054, 0.7066, 0.2435], ["P", "9b", 0.0287, 0.359, 0.4117], ["Te", "3a", 0, 0, 0.8489], ["O", "9b", -0.0022, 0.2223, 0.8136], ["O", "9b", 0.002, 0.8015, 0.3051], ["O", "9b", -0.0012, 0.1692, 0.4195], ["O", "9b", 0.017, 0.8386, 0.9185], ["O", "9b", 0.1336, 0.6686, 0.8481], ["O", "9b", 0.1532, 0.4664, 0.3569], ["O", "9b", 0.1631, 0.6724, 0.2374], ["O", "9b", 0.1706, 0.4844, 0.7349]], "relaxed_in": "r²SCAN+U (U = 2.4 eV on Ni and 2.5 eV on Fe)", "starting_structure": "a calculated one from the Materials Project"}, "ground_state": {"method": "r²SCAN+U", "program": "dft", "energy_above_hull_meV_per_atom": 48, "magnetic_order": "ferrimagnetic", "kind_of_order_is_decided_in_this_method": false}, "notes_on_the_results": {"notes": ["Every transition is moved up by 1.03 eV, which makes the least direct gap 2.38 eV, as in HSE06. The band gap in HSE06 is 1.35 eV, and without a phonon or the flip of a spin nothing is absorbed between the two.", "The transition across r²SCAN+U's least direct gap, at Γ, is forbidden or nearly so: its Kane energy 2|p|²/m is under 0.01 eV. The first transition at that point whose mean Kane energy is 1 eV or more lies 3.00 eV higher.", "Direct absorption that is under 1 per μm, but can still matter in a thick piece, begins at the least direct gap of 2.38 eV.", "The polarisations' onsets lie close together: their spread, from where one reaches 1 per μm to where all do, is 0.07 eV.", "Up to 9 eV, the mean ε₂, smoothed by 0.1 eV, has 5 peaks, of which the lowest in energy and the most prominent are 1.4 at 3.3 eV, 2.2 at 4.3 eV, 2.3 at 5.6 eV and 2.3 at 6.6 eV.", "The mean index rises by 0.1086 from 656 to 486 nm, for an Abbe number of 8.5, which doesn't count, since the crystal absorbs at or near those wavelengths.", "Sunlight (AM1.5G) offers 34.7 mA/cm² above the band gap of 1.35 eV, of which a film 500 nm thick on a mirror, with no reflection at its front, absorbs 4.3 by direct transitions. With only the radiative loss of a perfect absorber with that gap, a film's efficiency would be 4.0%.", "The remaining notes are on the crystal's structure and ground state.", "The magnetic order is undecided, since the lowest states are too close to rank with confidence."]}, "run_times": {"this_property": ["HSE06 single point with band energies (36 atoms, 16 k-points, bands at 3 k-points, spin-polarised): 2.3 min on 16 vCPUs (AMD EPYC).", "r²SCAN+U single point with independent-particle optics (36 atoms, 98 k-points, 260 bands, k·p interpolation between the k-points, spin-polarised): 2.0 min on 16 vCPUs (AMD EPYC).", "r²SCAN+U single point with independent-particle optics (36 atoms, 98 k-points, 1 k-point for the optics, 70 empty bands, spin-polarised): 2.3 min on 16 vCPUs (AMD EPYC).", "Together these used 1.8 vCPU-hours."]}}